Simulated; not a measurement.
{"formula": "Cd3In2Br8", "space_group": "C2/m", "property": "refractive index and optical absorption", "method": {"name": "r²SCAN+rVV10 by independent particles, moved to HSE06's gap, without excitons, local fields, phonons or spin–orbit coupling", "program": "dft", "known_error": "In our tests on 54 crystals with direct gaps over 1.2 eV, it missed the refractive index measured below the gap by 3% on average, while Abbe numbers were about a quarter too high, and absorption near the edge was often only half the measured."}, "notes": ["The onsets share the error of HSE06's gap. In our tests on 31 oxides and halides of Zn, Cd, Ga, In, Ge, Sn or Sb, HSE06's gap was nearly always narrower than the measured one, by 0.55 eV on average.", "Coordinates of k are in the reciprocal axes of the conventional cell.", "The remaining notes are on the crystal's structure and ground state.", "The gap of a halide in r²SCAN+rVV10 is typically 25 to 35% too narrow, by our tests."], "values": {"refractive_index_at_long_wavelengths": 2.06, "electronic_permittivity": 4.25, "refractive_index_at_589_nm": 2.16, "refractive_index_at_589_nm_by_polarisation": {"along b": 2.12, "at 16° from c": 2.14, "at 34° from a": 2.23}, "birefringence_at_long_wavelengths": 0.082, "birefringence_at_589_nm": 0.112, "abbe_number": 13, "onset_of_direct_absorption_at_1_per_μm_eV": 3.15, "onset_above_band_gap_eV": 0.11, "onset_of_direct_absorption_at_10_per_μm_eV": 3.56, "direct_absorption_at_589_nm_per_μm": 0, "efficiency_of_an_ideal_solar_cell_0.5_μm_thick_by_direct_absorption_percent": 2.9}, "structure": {"cell": {"a": 15.852, "b": 8.038, "c": 7.057, "beta": 107.34}, "sites": [["Cd", "2a", 0, 0, 0], ["Cd", "4h", 0, 0.2586, 0.5], ["In", "4i", 0.2643, 0, 0.8351], ["Br", "4i", 0.103, 0, 0.4019], ["Br", "4i", 0.3877, 0, 0.5554], ["Br", "8j", 0.1005, 0.2414, 0.8957]], "relaxed_in": "r²SCAN+rVV10", "starting_structure": "a calculated one from the Alexandria database"}, "ground_state": {"method": "r²SCAN+rVV10", "program": "dft", "energy_above_hull_meV_per_atom": 47, "magnetic_order": "none"}, "notes_on_the_results": {"notes": ["Every transition is moved up by 0.48 eV, which makes the least direct gap 3.13 eV, as in HSE06. The band gap in HSE06 is 3.04 eV, and without phonons nothing is absorbed between the two.", "The transition across r²SCAN+rVV10's least direct gap, at the zone-boundary point k = (1, 0, 0), is allowed: its Kane energy 2|p|²/m is 2.24 eV, as a mean over polarisations.", "Some polarisation reaches 1 per μm at 3.13 eV, and at 3.44 eV all of them do, a spread of 0.31 eV. The first polarisation lies at 36° from a and the last along b, 90° apart.", "Up to 10 eV, the mean ε₂, smoothed by 0.1 eV, has peaks of 2.9 at 3.9 eV and 6.2 at 6.2 eV.", "Sunlight (AM1.5G) offers 1.6 mA/cm² above the band gap of 3.04 eV, of which a film 500 nm thick on a mirror, with no reflection at its front, absorbs 1.1 by direct transitions. With only the radiative loss of a perfect absorber with that gap, a film's efficiency would be 2.9%."]}, "run_times": {"this_property": ["HSE06 single point with band energies (13 atoms, 30 k-points, bands at 7 k-points): 21 s on 16 vCPUs (AMD EPYC).", "r²SCAN+rVV10 single point with independent-particle optics (13 atoms, 48 k-points, 145 bands, k·p interpolation between the k-points): 2.1 min on 4 vCPUs (Intel Xeon).", "r²SCAN+rVV10 single point with independent-particle optics (13 atoms, 48 k-points, 1 k-point for the optics, 31 empty bands): 67 s on 4 vCPUs (Intel Xeon).", "Together these used 19 vCPU-minutes."]}}